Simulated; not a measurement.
{"formula": "RaTi(AsO4)2", "space_group": "C2/m", "property": "electric field gradients and quadrupole couplings", "method": {"name": "r²SCAN", "program": "dft", "known_error": "In our tests on 74 crystals, 83 quadrupole couplings of various elements lay typically 10% from the measured ones, and within 25% four times in five, though small ones can be far off."}, "notes": ["The gradients are for atoms at rest. Vzz is the tensor's principal value of largest size. A coupling is the size of eQVzz/h, for the isotope's tabulated quadrupole moment Q (Stone, IAEA, INDC(NDS)-0833, 2021). A site's number counts its element's sites in the structure's order.", "We haven't compared a gradient at Ra with measurement, so the known error doesn't cover it.", "The values leave out spin–orbit coupling.", "The remaining notes are on the crystal's structure and ground state.", "Nearly all the compounds of Ra from which the hull is built are copies of like elements' compounds, so a missing competing phase is likelier than usual.", "In a wide-gap oxide of Ti, V, Nb, Ta, Mo or W, the gap in r²SCAN is typically 0 to 15% below the measured edge of absorption, by our tests."], "structure": {"cell": {"a": 8.46, "b": 5.445, "c": 8.013, "beta": 94.66}, "sites": [["Ra", "2a", 0, 0, 0], ["Ti", "2c", 0, 0, 0.5], ["As", "4i", 0.3699, 0, 0.7], ["O", "4i", 0.2239, 0, 0.5448], ["O", "4i", 0.3151, 0, 0.8946], ["O", "8j", 0.0148, 0.2483, 0.3228]], "relaxed_in": "r²SCAN", "starting_structure": "a guess, made by putting other elements into another crystal's structure, with its cell estimated from like compounds, by learned potentials and a fit to DFT's volumes"}, "values": {"sites": {"Ra": {"Vzz_1e21_V_per_m2": -25.3, "asymmetry": 0.19}, "Ti": {"Vzz_1e21_V_per_m2": -3.42, "asymmetry": 0.27, "isotope": "49Ti", "quadrupole_coupling_size_MHz": 20.4, "highest_NQR_line_MHz": 4.34}, "As": {"Vzz_1e21_V_per_m2": -6.02, "asymmetry": 0.05, "Vzz_axis": "towards a neighbouring O", "isotope": "75As", "quadrupole_coupling_size_MHz": 45.2, "highest_NQR_line_MHz": 22.6}, "O1": {"Vzz_1e21_V_per_m2": 12.8, "asymmetry": 0.13, "isotope": "17O", "quadrupole_coupling_size_MHz": 7.95, "highest_NQR_line_MHz": 2.38}, "O2": {"Vzz_1e21_V_per_m2": 13.4, "asymmetry": 0.01, "isotope": "17O", "quadrupole_coupling_size_MHz": 8.3, "highest_NQR_line_MHz": 2.49}, "O3": {"Vzz_1e21_V_per_m2": 12.1, "asymmetry": 0.18, "isotope": "17O", "quadrupole_coupling_size_MHz": 7.49, "highest_NQR_line_MHz": 2.23}}}, "ground_state": {"method": "r²SCAN", "program": "dft", "energy_above_hull_meV_per_atom": 0, "magnetic_order": "none"}, "notes_on_the_results": {"notes": ["By Löwdin's projections, As's p orbital along the axis of Vzz holds 0.66 electrons, and the two across it 0.66 each on average. These counts move charge from anions to cations, so they compare only between sites with like neighbours, and to about 0.03 electron. In our tests an imbalance of under 0.2 electron followed the gradient poorly."]}, "run_times": {"this_property": ["r²SCAN single point with electric field gradients (12 atoms, 240 k-points): 40 s on 4 vCPUs (Intel Xeon).", "r²SCAN single point (12 atoms, 240 k-points): 54 s on 4 vCPUs (Intel Xeon).", "Together these used 6.3 vCPU-minutes."]}}